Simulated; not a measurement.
{"formula": "Al", "space_group": "Pm-3n", "property": "electric field gradients and quadrupole couplings", "method": {"name": "r²SCAN", "program": "dft", "known_error": "In our tests on 74 crystals, 83 quadrupole couplings of various elements lay typically 10% from the measured ones, and within 25% four times in five, though small ones can be far off."}, "notes": ["The gradients are for atoms at rest. Vzz is the tensor's principal value of largest size. A coupling is the size of eQVzz/h, for the isotope's tabulated quadrupole moment Q (Stone, IAEA, INDC(NDS)-0833, 2021). A site's number counts its element's sites in the structure's order."], "caution": "The crystal's structure or ground state is in some doubt; see the notes after the results.", "structure": {"cell": {"a": 5.073}, "sites": [["Al", "2a", 0, 0, 0], ["Al", "6c", 0.25, 0, 0.5]], "relaxed_in": "r²SCAN", "starting_structure": "a calculated one from the Open Quantum Materials Database"}, "values": {"sites": {"Al1": {"Vzz_1e21_V_per_m2": 0.0}, "Al2": {"Vzz_1e21_V_per_m2": -2.13, "asymmetry": 0.0, "Vzz_axis": "along ⟨100⟩ (towards a neighbouring Al)", "isotope": "27Al", "quadrupole_coupling_size_MHz": 7.54, "highest_NQR_line_MHz": 2.26}}}, "ground_state": {"method": "r²SCAN", "program": "dft", "energy_above_hull_meV_per_atom": 93, "magnetic_order": "none"}, "notes_on_the_results": {"notes": ["By Löwdin's projections, Al2's p orbital along the axis of Vzz holds 0.73 electrons, and the two across it 0.65 each on average. These counts move charge from anions to cations, so they compare only between sites with like neighbours, and to about 0.03 electron. In our tests an imbalance of under 0.2 electron followed the gradient poorly.", "The remaining notes are on the crystal's structure and ground state.", "Another structure of this formula, a measured one (COD 9012002) in space group Fm-3m, lies 92 meV per atom below the crystal."]}, "run_times": {"this_property": ["r²SCAN single point with electric field gradients, 2 runs (8 atoms): 11 s (1,458 k-points) and 13 s (3,456 k-points) on 4 vCPUs (Intel Xeon).", "r²SCAN single point (8 atoms, 686 k-points): 9 s on 4 vCPUs (Intel Xeon).", "Together these used 2.2 vCPU-minutes."]}}